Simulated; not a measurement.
{"formula": "LaSc5In4", "space_group": "P4/mmm", "property": "orbital make-up of the electronic states", "method": {"name": "r²SCAN, with Löwdin's projections of the states", "program": "our DFT code", "known_error": "In our tests on 61 crystals, our DFT code and VASP agreed within 0.05 eV on a centre and 1 point on a share nine times in ten, but another choice of orbitals often changes a share by 10 to 60% of itself, and typically moves a centre by 0.1 eV, or by 0.3 for an early metal's d and 0.7 for a metal's p."}, "notes": ["Our DFT code projects the states on free atoms' orbitals, made orthogonal by Löwdin's method, and our own script averages over energy, so counts and shares are approximate.", "A shell's centre is the mean energy of the middle 80% of its filled states, over all its element's atoms, and its marks are the means around their 10% and 90% points. Its count includes its share of the bonds, so a formally empty shell has one too.", "Energies are from the Fermi level, and states are counted down to −12 eV, or −17 for La 5d, Sc 3d, In 5s and In 5p. A shell may have gaps between its marks, so its centre is a mean and needn't be a level. Weight in a distant band can pull a mark far out, and the centre too.", "Densities of states are of both spins, and are converged to about 5%, except beside narrow peaks and in dips. Those at the Fermi level are averaged over about 0.1 eV, so beside a steep edge they take in its tail.", "The rest of the states lies in shells that aren't named, such as most elements' outer s, or in no orbital, as between the atoms. Most metals' empty p shells aren't projected on, so their neighbours' counts and shares take in part of that weight.", "The d shells of La and Sc are wide enough to take in part of the neighbours' states, so their weight in the filled states and at the Fermi level can be too high.", "The f shell of La is empty in the free atom, so its count is mixed in from other states, and its weight in the filled states and at the Fermi level depends much on the projection.", "These states are calculated without spin–orbit coupling, which would split In 5p.", "The remaining notes are on the crystal's structure and ground state.", "r²SCAN can give a metal moments that are too large, or that the real one lacks, and can choose the wrong order."], "caution": "The crystal's structure or ground state is in some doubt; see the notes after the results.", "structure": {"cell": {"a": 3.356, "c": 21.193}, "sites": [["La", "1a", 0, 0, 0], ["Sc", "1d", 0.5, 0.5, 0.5], ["Sc", "2h", 0.5, 0.5, 0.121], ["Sc", "2h", 0.5, 0.5, 0.3088], ["In", "2g", 0, 0, 0.2132], ["In", "2g", 0, 0, 0.4041]], "relaxed_in": "r²SCAN", "starting_structure": "a calculated one from the Alexandria database"}, "values": {"filled_shells": {"La 5d": {"electrons_per_atom": 2.7, "centre_eV": -1.16, "lower_mark_eV": -2.4, "upper_mark_eV": -0.3}, "La 4f": {"electrons_per_atom": 0.1, "centre_eV": -0.64, "lower_mark_eV": -1.6, "upper_mark_eV": -0.1}, "Sc 3d": {"electrons_per_atom": 1.8, "centre_eV": -1.35, "lower_mark_eV": -4.4, "upper_mark_eV": -0.2}, "In 5s": {"electrons_per_atom": 1.2, "centre_eV": -5.95, "lower_mark_eV": -7.9, "upper_mark_eV": -2.9}, "In 5p": {"electrons_per_atom": 2.5, "centre_eV": -2.53, "lower_mark_eV": -6.1, "upper_mark_eV": -0.8}}, "states_at_the_fermi_level_per_eV_per_atom": 0.48, "mean_states_per_eV_per_atom_in_ranges_from_the_fermi_level": {"−1.5 to 0 eV": 0.74, "−0.3 to 0 eV": 0.58, "0 to 0.3 eV": 0.54, "0 to 1.5 eV": 1.04}, "shares_at_the_fermi_level_percent": {"Sc 3d": 66, "La 5d": 12, "In 5p": 12, "La 4f": 2, "In 5s": 2, "the rest": 7}, "states_at_the_fermi_level_per_eV_per_atom_of_its_element": {"La 5d": 0.57, "La 4f": 0.11, "Sc 3d": 0.63, "In 5s": 0.021, "In 5p": 0.14}}, "ground_state": {"method": "r²SCAN", "program": "our DFT code", "energy_above_hull_meV_per_atom": 111, "magnetic_order": "ferrimagnetic", "kind_of_order_is_decided_in_this_method": false}, "notes_on_the_results": {"notes": ["Within 1.5 eV of the Fermi level the density of states, per eV and atom and averaged over about 0.1 eV, is highest (1.54) at the upper end of that range. Within 1.5 eV of the Fermi level it is lowest (0.47) at +0.05 eV.", "The remaining notes are on the crystal's structure and ground state.", "In its magnetic order, a distortion shifts atoms by up to 0.03 Å, which is averaged out in the structure that is given."]}, "run_times": {"this_property": ["Our DFT code, r²SCAN single point with density of states (10 atoms, 363 k-points, 1,600-point k-mesh for the density of states, spin-polarised): 1.7 min on 16 vCPUs (AMD EPYC)."]}}